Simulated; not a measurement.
{"formula": "C22H24O6S2", "space_group": "P-1", "property": "refractive index and optical absorption", "method": {"name": "r²SCAN+rVV10 by independent particles, moved to HSE06's gap, without excitons, local fields, phonons or spin–orbit coupling", "program": "dft", "known_error": "In our tests on three crystals of molecules or rare-gas atoms the refractive index was 6 to 9% too high, partly because their relaxed cells are denser than the measured ones."}, "notes": ["Local fields, which are strong in a molecule or a molecular ion, would lower the index most along its bonds, and can halve the birefringence, though they hardly changed a carbonate's.", "The onsets rest on HSE06's gap, which is too narrow in such crystals, and leave out excitons, which lower a real edge and so take back much of that error, or reverse it. In our two tests, that gap lay 0.3 and 0.4 eV above the measured edge of absorption.", "Coordinates of k are in the reciprocal axes of the conventional cell.", "The remaining notes are on the crystal's structure and ground state.", "In a crystal of molecules, the gap in r²SCAN+rVV10 was typically 35 to 45% narrower than by G₀W₀ in our tests."], "structure": {"cell": {"a": 5.522, "b": 7.252, "c": 12.322, "alpha": 90.37, "beta": 93.38, "gamma": 100.49}, "sites": [["C", "2i", 0.0147, 0.2736, 0.1286], ["C", "2i", 0.0233, 0.688, 0.7632], ["C", "2i", 0.164, 0.4186, 0.3022], ["C", "2i", 0.171, 0.8286, 0.0459], ["C", "2i", 0.2467, 0.335, 0.0884], ["C", "2i", 0.2913, 0.8538, 0.4922], ["C", "2i", 0.325, 0.0101, 0.4114], ["C", "2i", 0.3689, 0.9323, 0.2998], ["C", "2i", 0.3938, 0.4879, 0.2622], ["C", "2i", 0.4111, 0.3925, 0.6658], ["C", "2i", 0.4328, 0.4416, 0.1554], ["H", "2i", 0.0354, 0.9101, 0.0714], ["H", "2i", 0.1304, 0.448, 0.3858], ["H", "2i", 0.1263, 0.6861, 0.0769], ["H", "2i", 0.1555, 0.0678, 0.4055], ["H", "2i", 0.2021, 0.7392, 0.732], ["H", "2i", 0.2166, 0.8188, 0.2746], ["H", "2i", 0.232, 0.435, 0.669], ["H", "2i", 0.2836, 0.2994, 0.0062], ["H", "2i", 0.355, 0.8943, 0.0773], ["H", "2i", 0.3719, 0.0462, 0.242], ["H", "2i", 0.3879, 0.5112, 0.8764], ["H", "2i", 0.4584, 0.4001, 0.5811], ["O", "2i", 0.1063, 0.7353, 0.4862], ["O", "2i", 0.1828, 0.8244, 0.9306], ["O", "2i", 0.4788, 0.8341, 0.5621], ["S", "2i", 0.3393, 0.1468, 0.7064]], "relaxed_in": "r²SCAN+rVV10", "starting_structure": "a measured one from the Crystallography Open Database"}, "values": {"refractive_index_at_long_wavelengths": 1.77, "electronic_permittivity": 3.13, "refractive_index_at_589_nm": 1.81, "refractive_index_at_589_nm_by_polarisation": {"at 29° from b": 1.65, "at 29° from c": 1.8, "at 47° from a": 1.95}, "birefringence_at_long_wavelengths": 0.269, "birefringence_at_589_nm": 0.305, "abbe_number": 28, "onset_of_direct_absorption_at_1_per_μm_eV": 4.49, "onset_above_band_gap_eV": 0.06, "onset_of_direct_absorption_at_10_per_μm_eV": 4.98, "direct_absorption_at_589_nm_per_μm": 0, "efficiency_of_an_ideal_solar_cell_0.5_μm_thick_by_direct_absorption_percent": 0.0}, "ground_state": {"method": "r²SCAN+rVV10", "program": "dft", "energy_above_hull_meV_per_atom": 199, "magnetic_order": "none"}, "notes_on_the_results": {"notes": ["Every transition is moved up by 0.90 eV, which makes the least direct gap 4.43 eV, as in HSE06. That is also its band gap.", "The transition across r²SCAN+rVV10's least direct gap, at the zone-boundary point k = (0.5, 0, −0.5), is forbidden or nearly so: its Kane energy 2|p|²/m is under 0.01 eV. The first transition at that point whose mean Kane energy is 1 eV or more lies 0.76 eV higher.", "Some polarisation reaches 1 per μm at 4.45 eV, and at 4.98 eV all of them do, a spread of 0.52 eV. The first polarisation lies at 30° from a and the last at 34° from b, 84° apart.", "Up to 11 eV, the mean ε₂, smoothed by 0.1 eV, has peaks of 4.0 at 5.4 eV and 2.3 at 6.4 eV."]}, "run_times": {"this_property": ["HSE06 single point with band energies (54 atoms, 16 k-points, bands at 4 k-points): 57 s on 16 vCPUs (Intel Xeon).", "r²SCAN+rVV10 single point with independent-particle optics (54 atoms, 40 k-points, 20-point k-mesh for the optics, 203 bands, k·p interpolation between the k-points): 62 s on 16 vCPUs (Intel Xeon).", "r²SCAN+rVV10 single point with independent-particle optics (54 atoms, 40 k-points, 1 k-point for the optics, 79 empty bands): 32 s on 16 vCPUs (Intel Xeon).", "Together these used 40 vCPU-minutes."]}}